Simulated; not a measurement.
{"formula": "LaNi2BiAs", "space_group": "P4/nmm", "property": "plasma frequency and Fermi velocity", "method": {"name": "r²SCAN", "program": "The DFT code and BoltzTraP2 26.3.1", "known_error": "In our tests on 28 metals, its plasma frequencies missed the measured ones by 13% in the median and were mostly too high, most of all in the magnets Fe and FeSn, at 1.7 and 2.6 times the measured."}, "notes": ["BoltzTraP2 interpolated the bands from 660 irreducible k-points. The sums over the Fermi surface are at 300 K, without spin–orbit coupling. The plasma frequency is Drude's, unscreened. All electrons are taken to have one mean free path λ, which isn't calculated. Correlations that make electrons heavier are left out."], "values": {"plasma_frequency_eV": 3.55, "rms_fermi_velocity_1e5_m_per_s": 5.04, "resistivity_times_mean_free_path_1e-16_ohm_m2": 20.6, "lowest_plasma_frequency_eV": 2.51, "highest_plasma_frequency_eV": 3.97, "resistivity_times_mean_free_path_along_best_axis_1e-16_ohm_m2": 16.2, "resistivity_times_mean_free_path_along_worst_axis_1e-16_ohm_m2": 44.9}, "structure": {"origin_choice": 2, "cell": {"a": 4.464, "c": 9.814}, "sites": [["La", "2c", 0.25, 0.25, 0.2664], ["Ni", "2a", 0.75, 0.25, 0], ["Ni", "2c", 0.25, 0.25, 0.5925], ["Bi", "2c", 0.25, 0.25, 0.8641], ["As", "2b", 0.75, 0.25, 0.5]], "relaxed_in": "r²SCAN", "starting_structure": "a calculated one, made by putting other elements into a structure from the Materials Project or the Crystallography Open Database and relaxing it with the learned potential PET-OMat"}, "ground_state": {"method": "r²SCAN", "program": "dft", "energy_above_hull_meV_per_atom": 62, "magnetic_order": "none"}, "notes_on_the_results": {"notes": ["The plasma frequency is 3.97 eV in the ab plane and 2.51 along c, with a root mean square of 3.55. On their own k-mesh, these sums have 0.37 states per eV and atom at the Fermi level.", "The resistivity times λ is 16.2 × 10⁻¹⁶ Ω m² in the ab plane and 44.9 along c, with a harmonic mean of 20.6."]}, "run_times": {"this_property": ["r²SCAN single point with band energies (10 atoms, 256 k-points, bands at 50 k-points): 18 s on 4 vCPUs (AMD EPYC).", "r²SCAN single point with band energies, 6 runs (10 atoms, 256 k-points): from 14 s (bands at 270 k-points) to 24 s (bands at 320 k-points) on 16 vCPUs (AMD EPYC), summing to 1.9 min.", "BoltzTraP2, band interpolation and Boltzmann transport, 4 runs (10 atoms, 7 bands): from 3 s (50 irreducible k-points) to 6 s (660 irreducible k-points) on 4 vCPUs (Intel Xeon), summing to 20 s.", "Together these used 33 vCPU-minutes."]}}